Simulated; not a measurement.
{"formula": "YRu2B2", "space_group": "I4/mmm", "property": "relaxed structure and formation energy", "method": {"name": "r²SCAN", "program": "dft", "known_error": "On alloys and other crystals with few anions or none in our tests, it missed measured formation enthalpies by 0.05 eV per atom and volumes by 1.5% on average. Its competing phases and elements may have used any of our builds. Put on one zero, their energies agreed within 0.13 meV per atom in nine of ten, but about one magnetic run in fifty ended in another state."}, "notes": ["A learned potential took the relaxation's first steps, and DFT finished it. No distortion of lower symmetry was looked for, except any that an order of spins or orbitals brings, so the crystal may be unstable against one.", "The hull is built from a list of measured and predicted phases of these elements, in the same method. Most of those were relaxed by a learned potential and then loosely by DFT, which in a few left the potential's cell as it was.", "In our tests the cohesive energies of 22 transition metals missed by 0.4 eV per atom on average, and a compound carries its elements' errors in proportion.", "The states at the Fermi level are averaged over about 0.1 eV.", "The formation energy is relative to hcp Y (ferromagnetic in r²SCAN, unlike the real metal; the moments lower that metal by about 40 meV per Y atom), hcp Ru and α-rhombohedral B."], "structure": {"cell": {"a": 3.987, "c": 9.27}, "sites": [["Y", "2a", 0, 0, 0], ["Ru", "4d", 0, 0.5, 0.25], ["B", "4e", 0, 0, 0.3208]], "relaxed_in": "r²SCAN", "before_relaxation": {"source": "a calculated one from the Alexandria database", "space_group": "I4/mmm", "cell": {"a": 4.016, "c": 9.296}, "sites": [["Y", "2a", 0, 0, 0], ["Ru", "4d", 0, 0.5, 0.25], ["B", "4e", 0, 0, 0.3203]]}}, "values": {"formation_energy_eV_per_atom": -0.554, "energy_above_hull_meV_per_atom": 63, "cohesive_energy_eV_per_atom": 6.37, "band_gap_eV": 0.0, "states_at_fermi_level_per_eV_per_atom": 0.37, "unenhanced_sommerfeld_coefficient_mJ_per_K2_per_mol_of_atoms": 0.87, "density_g_per_cm3": 7.05, "volume_Å3_per_atom": 14.74, "magnetic_order": "none", "dimensions_of_bonding": 3, "is_polar": false, "nearest_neighbours_Å": {"Ru–B": 2.1, "Y–B": 2.97}, "neighbours": {"Y": "10 B (2 at 2.97 and 8 at 3.27 Å) and 8 Ru at 3.06 Å", "Ru": "4 B at 2.10 Å, 4 Ru at 2.82 Å and 4 Y at 3.06 Å", "B": "4 Ru at 2.10 Å and 5 Y (1 at 2.97 and 4 at 3.27 Å)"}, "shortest_distances_of_other_pairs_Å": {"Y–Y": 3.99}, "lowest_mixture_of_other_formulas": [{"formula": "Y3Ru8B6", "space_group": "Fmmm", "share_of_atoms": 0.68, "formation_energy_eV_per_atom": -0.533, "structure_is_by_analogy": true}, {"formula": "YRuB2", "space_group": "Pnma", "share_of_atoms": 0.32, "formation_energy_eV_per_atom": -0.649, "structure_is_from": "the Materials Project"}], "energy_above_that_mixture_meV_per_atom": 17}, "notes_on_the_results": {"notes": ["The crystal lies 63 meV per atom above another structure of this formula, one built by analogy with a form of GdRu₂B₂, in space group Fddd. That structure has a formation energy of −0.617 eV per atom and 14.3 Å³ per atom, and is listed with 10 atoms in its primitive cell. On its own mesh of k-points, that structure's gap is zero in r²SCAN.", "The relaxed crystal is itself among the listed phases, one built by analogy with a form of YFe₂B₂.", "No lower state came from starting with parallel spins."]}, "run_times": {"relaxation_and_ground_state": ["The learned potential PET-MAD, first guess at the structure, which DFT may not use (5 atoms): 12 s on 4 vCPUs (AMD EPYC).", "r²SCAN single point, 5 runs (5 atoms): from 7 s (128 k-points, spin-polarised) to 11 s (512 k-points, spin-polarised, light settings) on 4 vCPUs (Intel Xeon), summing to 46 s.", "r²SCAN relaxation (5 atoms, 512 k-points, 6 steps): 14 s on 4 vCPUs (Intel Xeon).", "r²SCAN single point with band energies (5 atoms, 600 k-points, bands at 284 k-points): 14 s on 4 vCPUs (Intel Xeon).", "Together these used 5.7 vCPU-minutes."]}}